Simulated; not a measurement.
{"material": "amorphous Ge₅Te₅₂Se₄₃", "nominal_atomic_percent": {"Ge": 5.0, "Se": 43.0, "Te": 52.0}, "how_its_cells_were_made": "A learned potential (a NEP) cooled 6 melts of about 100 atoms (starting temperature 1200 K) at 0.7 K/ps, under 0.3 GPa, and another, PET-MAD, annealed them. VASP, in r²SCAN+rVV10 without spin, then relaxed each glass's atoms and volume at 0 K. The melts were cooled under a load, which was chosen to bring six trial glasses near their measured densities. So fast a quench leaves more disorder than a real glass has, and the composition may really crystallise or unmix.", "cell": "Number 5 of 6. One cell's values scatter about the glass's.", "atoms_in_the_cell": {"Ge": 5, "Se": 43, "Te": 52}, "structure": {"method": "A learned potential's quench, last relaxed in r²SCAN+rVV10 by our DFT code.", "cubic_cell_side_angstrom": 14.962, "positions_angstrom": {"Ge": [[0.99, 13.37, 11.31], [11.75, 11.26, 9.38], [3.05, 12.98, 13.56], [8.15, 2.0, 3.05], [12.17, 8.81, 13.71]], "Se": [[12.53, 3.42, 8.54], [7.83, 5.69, 6.59], [9.16, 3.72, 1.74], [6.29, 9.72, 11.92], [6.08, 10.68, 9.78], [9.53, 11.99, 9.37], [12.94, 11.88, 11.37], [2.33, 13.5, 1.86], [1.43, 8.02, 7.78], [1.7, 5.51, 5.05], [0.75, 13.52, 13.7], [11.2, 10.6, 1.87], [8.31, 12.77, 1.62], [10.1, 2.4, 12.85], [9.71, 0.25, 3.48], [14.01, 8.15, 12.38], [0.07, 10.77, 6.1], [13.3, 10.97, 4.58], [4.45, 7.11, 7.83], [12.93, 12.76, 7.87], [3.62, 10.78, 14.32], [11.19, 4.15, 13.92], [6.39, 1.05, 1.79], [11.61, 6.33, 6.31], [11.48, 7.18, 0.39], [10.26, 9.19, 12.32], [14.69, 8.58, 2.2], [12.44, 14.85, 13.5], [6.23, 4.89, 0.6], [0.25, 0.36, 10.25], [0.08, 11.42, 10.29], [3.77, 8.11, 1.44], [3.35, 13.01, 11.2], [12.67, 4.93, 12.25], [14.33, 3.33, 2.96], [8.47, 10.37, 4.08], [9.03, 14.74, 11.48], [14.75, 4.11, 12.94], [7.25, 2.51, 5.18], [4.46, 14.45, 14.73], [0.32, 12.65, 2.85], [7.75, 9.15, 0.03], [3.45, 0.66, 5.05]], "Te": [[12.76, 11.08, 14.9], [4.05, 3.76, 8.1], [12.96, 1.18, 11.44], [2.43, 8.87, 11.18], [6.0, 10.79, 3.34], [10.02, 14.6, 0.95], [0.71, 7.9, 5.27], [6.2, 8.24, 1.93], [9.11, 0.18, 6.8], [10.63, 8.64, 6.55], [10.19, 7.11, 10.85], [12.44, 8.84, 8.85], [4.89, 8.74, 5.85], [7.97, 3.63, 11.67], [7.29, 11.64, 14.53], [12.32, 8.25, 2.58], [0.44, 6.19, 14.39], [6.88, 13.44, 6.64], [14.2, 1.53, 1.07], [8.24, 6.1, 12.71], [6.86, 6.78, 8.67], [3.97, 5.15, 14.49], [2.16, 12.06, 5.04], [10.4, 5.0, 3.66], [12.36, 0.96, 7.97], [4.26, 1.73, 11.43], [6.92, 2.27, 14.57], [8.38, 7.86, 4.77], [8.54, 2.11, 8.79], [5.39, 4.23, 4.76], [4.78, 7.63, 11.83], [11.48, 12.52, 5.86], [8.18, 9.83, 8.62], [14.82, 4.55, 6.54], [3.69, 10.9, 7.11], [2.81, 14.48, 8.09], [10.42, 13.19, 12.97], [5.05, 1.17, 8.41], [1.82, 4.75, 1.33], [0.5, 5.92, 8.95], [1.3, 1.92, 7.12], [6.79, 14.68, 12.93], [1.11, 9.56, 13.53], [13.24, 14.27, 2.21], [3.02, 10.86, 1.94], [3.65, 2.25, 14.11], [10.09, 4.48, 7.78], [14.19, 0.58, 5.89], [3.57, 2.59, 3.42], [2.68, 3.94, 10.58], [5.41, 13.93, 4.36], [12.24, 3.06, 4.4]]}}, "density": {"method": "The volume that VASP's r²SCAN+rVV10 gave after the learned potential's quench.", "known_error": "It was about 4% under the measured density in 32 chalcogenide glasses and films.", "g_per_cm3": 5.15}, "thermal_conductivity": {"method": "Calculated by the harmonic theory of Allen and Feldman, in r²SCAN+rVV10 without spin, by our plane-wave PAW DFT code. That relaxed the cell's atoms again at its volume, to 0.003 eV/Å, and found its force constants by perturbation theory, at 300 eV and Γ. They were interpolated to 4×4×4 wavevectors. The long-ranged forces of the Born charges are left out in this cell, where the filled and empty levels at that k-point, which may be a defect's, lie within 0.5 eV, and the levels there are smeared by 0.05 eV. A mode's diffusivity sums its couplings to the others by the heat flux, and we gave that sum's delta function a Gaussian's standard deviation of 0.29 meV, which is four spacings of the lower half of the modes. The modes have Bose–Einstein statistics, and the structure is frozen at every temperature. Anharmonicity, the long free paths of sound waves, any electrons' heat and a film's interfaces are left out.", "known_error": "It usually reads low, and it failed its check on changes. For about 35 chalcogenide glasses and films at room temperature, it gave a median of about 0.75 of the measured value, and 0.6 to 1.15 for eight in ten. Most bulk selenides read about 0.7, as did Ge₂Sb₂Te₅, the best-measured film, while one laboratory's films and two Te-rich glasses mostly read high. It followed the changes among bulk Ge–Ga–Se glasses, but among like tellurides it did worse than assuming none. Other temperatures are unchecked, and many such glasses soften or crystallise below 600 K.", "at_300_k_w_per_m_k": 0.127, "along_x_y_and_z_at_300_k_w_per_m_k": [0.131, 0.13, 0.119], "by_temperature_w_per_m_k": {"100 K": 0.12, "150 K": 0.124, "200 K": 0.125, "250 K": 0.126, "300 K": 0.127, "400 K": 0.127, "500 K": 0.127, "600 K": 0.127}}, "run_times": ["r²SCAN+rVV10 relaxation, perturbation theory and Allen–Feldman sums in our DFT code (100 atoms): 3,373 s on 16 vCPUs (AMD EPYC)."]}